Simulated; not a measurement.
{"formula": "KSr2PuO6", "space_group": "P2_1/c", "property": "orbital make-up of the electronic states", "method": {"name": "r²SCAN+U (U = 1 eV on Pu), with Löwdin's projections of the states", "program": "dft", "known_error": "We haven't tested it with a U on an f shell, and without a U another choice of orbitals often changes a share by 10 to 60% of itself, and typically moves a centre by 0.1 eV, or by 0.3 for an early metal's d and 0.7 for a metal's p."}, "notes": ["The DFT code projects the states on free atoms' orbitals, made orthogonal by Löwdin's method, and our own script averages over energy, so counts and shares are approximate.", "A shell's centre is the mean energy of the middle 80% of its filled states, over all its element's atoms, and its marks are the means around their 10% and 90% points. Its count includes its share of the bonds, so a formally empty shell has one too.", "What a shell has below the lowest energy that is counted, as in the 2s bands of N, O and F, is left out, so its count can be short.", "Energies are from the valence-band top, and states are counted down to −12 eV, or −17 for K 3p. A shell may have gaps between its marks, so its centre is a mean and needn't be a level. Weight in a distant band can pull a mark far out, and the centre too.", "The U lowers the filled states of the shell that it acts on and raises the empty ones, so these figures depend on its size.", "In reality the 5f states of Pu are much changed by spin–orbit coupling and by correlation, which are left out, so their figures are only a rough guide.", "The shares of the highest filled and the lowest empty state are means over any states that are degenerate with them. Those within 0.3 eV can differ, since a flatter band nearby can outweigh that state.", "The rest of the states lies in shells that aren't named, such as most elements' outer s, or in no orbital, as between the atoms. Most metals' empty p shells aren't projected on, so their neighbours' counts and shares take in part of that weight.", "The empty d shell of Sr is projected on for the shares, and not for the counts.", "The d shells of Sr and Pu are wide enough to take in part of the neighbours' states, so their weight in the filled states can be too high.", "The remaining notes are on the crystal's structure and ground state.", "With spin–orbit coupling a gap in r²SCAN+U is usually too narrow, so it needn't be nearer the real one than the gap without.", "r²SCAN+U can choose the wrong magnetic order, or give one to a crystal that really has none."], "caution": "The crystal's structure or ground state is in some doubt; see the notes after the results.", "structure": {"cell": {"a": 5.971, "b": 6.35, "c": 10.328, "beta": 123.47}, "sites": [["K", "2a", 0, 0, 0], ["Sr", "4e", 0.2164, 0.0496, 0.7338], ["Pu", "2d", 0.5, 0, 0.5], ["O", "4e", 0.1873, 0.1621, 0.4641], ["O", "4e", 0.2462, 0.7483, 0.8988], ["O", "4e", 0.4236, 0.0924, 0.2941]], "relaxed_in": "r²SCAN+U (U = 1 eV on Pu)", "starting_structure": "a calculated one from the Alexandria database"}, "values": {"filled_shells": {"K 3p": {"electrons_per_atom": 6.0, "centre_eV": -11.58, "lower_mark_eV": -11.7, "upper_mark_eV": -11.4}, "Pu 6d": {"electrons_per_atom": 1.7, "centre_eV": -2.97, "lower_mark_eV": -3.3, "upper_mark_eV": -2.6}, "Pu 5f": {"electrons_per_atom": 4.7, "centre_eV": -1.7, "lower_mark_eV": -2.6, "upper_mark_eV": -0.6}, "O 2p": {"electrons_per_atom": 4.8, "centre_eV": -1.72, "lower_mark_eV": -3.1, "upper_mark_eV": -0.3}}, "shares_within_0.3_eV_of_the_valence_band_top_percent": {"O 2p": 85, "Pu 5f": 6, "Sr 4d": 2, "the rest": 6}, "shares_within_0.3_eV_of_the_conduction_band_bottom_percent": {"Pu 5f": 78, "O 2p": 18, "Sr 4d": 2, "the rest": 2}, "shares_of_the_highest_filled_state_percent": {"O 2p": 82, "Pu 5f": 9, "Sr 4d": 1, "the rest": 9}, "shares_of_the_lowest_empty_state_percent": {"Pu 5f": 79, "O 2p": 15, "Sr 4d": 4, "the rest": 2}, "other_spins_edge_below_the_valence_band_top_eV": 0.11, "other_spins_edge_above_the_conduction_band_bottom_eV": 0.2, "top_and_bottom_have_opposite_spins": true}, "ground_state": {"method": "r²SCAN+U", "program": "dft", "energy_above_hull_meV_per_atom": 0, "magnetic_order": "ferromagnetic", "kind_of_order_is_decided_in_this_method": false}, "notes_on_the_results": {"notes": ["The highest energy at which K 3p holds most of the states is −11.37 eV, and the next band begins 7.80 eV above that.", "The remaining notes are on the crystal's structure and ground state.", "The ground state's moments on plutonium are the spins alone, without the orbital moments that spin–orbit coupling brings. The real moments on plutonium, and their order, may be quite different, or they may vanish.", "The magnetic order is undecided, since the lowest states are too close to rank with confidence.", "The gap depends on the order: in r²SCAN+U and on the same k-points, another state, with opposed spins and no net moment, has a gap that is 0.06 eV wider.", "The electrons with a U may settle in several states, and this is the lowest that a search found in this cell."]}, "run_times": {"this_property": ["r²SCAN+U single point with density of states, 2 runs (20 atoms, 60 k-points, 630-point k-mesh for the density of states, spin-polarised): 2.6 to 3.5 min each on 16 vCPUs (Intel Xeon).", "Of these, the runs added for the analysis of the shells (methods run: r²SCAN+U) used 42 vCPU-minutes.", "Of these, the runs added for the analysis of the band edges (methods run: r²SCAN+U) used 56 vCPU-minutes.", "A calculation may also rest on runs that weren't added for it."]}}